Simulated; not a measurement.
{"formula": "BaAu4Si", "space_group": "Cmcm", "property": "electric field gradients and quadrupole couplings", "method": {"name": "r²SCAN", "program": "dft", "known_error": "These runs use's own PAW data, which differ from the ground state's."}, "notes": ["The gradients are for atoms at rest. Vzz is the tensor's principal value of largest size. A coupling is the size of eQVzz/h, for the isotope's tabulated quadrupole moment Q (Stone, IAEA, INDC(NDS)-0833, 2021). A site's number counts its element's sites in the structure's order.", "Spin–orbit coupling is left out, which can move the gradients at and beside Au. In our tests it moved some heavy elements' by next to nothing, and Bi's in Bi₂Se₃ by over half."], "caution": "Some of these results are doubtful; see the notes after them.", "values": {"sites": {"Ba": {"Vzz_1e21_V_per_m2": -0.55, "asymmetry": 0.31, "isotope": "137Ba", "quadrupole_coupling_size_MHz": 3.13, "highest_NQR_line_MHz": 1.59}, "Au1": {"Vzz_1e21_V_per_m2": -15.7, "asymmetry": 0.91, "Vzz_axis": "at 21° to its shortest bond (to Si)", "isotope": "197Au", "quadrupole_coupling_size_MHz": 207, "highest_NQR_line_MHz": 117}, "Au2": {"Vzz_1e21_V_per_m2": -29.3, "asymmetry": 0.2, "Vzz_axis": "along a", "isotope": "197Au", "quadrupole_coupling_size_MHz": 388, "highest_NQR_line_MHz": 195}, "Au3": {"Vzz_1e21_V_per_m2": -15.2, "asymmetry": 0.34, "Vzz_axis": "at 21° to its shortest bond (to Si)", "isotope": "197Au", "quadrupole_coupling_size_MHz": 201, "highest_NQR_line_MHz": 103}, "Si": {"Vzz_1e21_V_per_m2": -1.36, "asymmetry": 0.32}}}, "structure": {"cell": {"a": 4.635, "b": 20.242, "c": 5.793}, "sites": [["Ba", "4c", 0, 0.3771, 0.25], ["Au", "4a", 0, 0, 0], ["Au", "4c", 0, 0.5543, 0.25], ["Au", "8f", 0, 0.2091, 0.0029], ["Si", "4c", 0, 0.1065, 0.25]], "relaxed_in": "r²SCAN", "starting_structure": "a calculated one from the Alexandria database"}, "ground_state": {"method": "r²SCAN", "program": "dft", "energy_above_hull_meV_per_atom": 95, "magnetic_order": "none"}, "notes_on_the_results": {"notes": ["By Löwdin's projections in the DFT code, Au1's d orbitals hold 9.68 electrons, and dxy + dx²−y² − (dxz + dyz)/2 − dz² is +0.08, with z along the axis of Vzz; Au2's d orbitals hold 9.65 electrons, and dxy + dx²−y² − (dxz + dyz)/2 − dz² is +0.09, with z along the axis of Vzz; Au3's d orbitals hold 9.70 electrons, and dxy + dx²−y² − (dxz + dyz)/2 − dz² is +0.05, with z along the axis of Vzz. These counts move charge from anions to cations, so they compare only between sites with like neighbours, and to about 0.03 electron. A positive imbalance makes Vzz more positive, but uneven p orbitals, which aren't counted, often outweigh it.", "The gradient at Au1, Au2 and Au3 is less sure than the known error says. Those of linear gold(I) were 11 to 38% too small, and those of square-planar gold(III) up to 1.9 mm/s off, most of all where the measured one is near zero.", "At Ba and Si, a coarser mesh of k-points may change the gradient by up to a quarter, or by 0.04 × 10²¹ V/m² where it is small.", "Where the asymmetry is near 1, Vzz's sign and axis say little."]}, "run_times": {"this_property": ["r²SCAN single point with electric field gradients (12 atoms, 864 k-points): 3.0 min on 4 vCPUs (Intel Xeon).", "r²SCAN single point with electric field gradients on a coarser k-mesh as a check (12 atoms, 336 k-points): 54 s on 4 vCPUs (Intel Xeon).", "r²SCAN single point (12 atoms, 336 k-points): 19 s on 16 vCPUs (Intel Xeon).", "Together these used 21 vCPU-minutes."]}}